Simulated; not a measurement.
{"formula": "RbAgCl2", "space_group": "Cmcm", "property": "effective masses", "method": {"name": "r²SCAN+rVV10 without spin–orbit coupling or phonons, as the bare bands' conductivity masses, averaged over each edge's carriers at 300 K", "program": "The DFT code and BoltzTraP2 26.3.1", "known_error": "In our tests against HSE06 with spin–orbit coupling, r²SCAN's mean masses were 8% off for the electrons of 12 semiconductors and 13% off for the holes of nine, which were mostly too light."}, "notes": ["A carrier's mass is the harmonic mean over directions.", "The distance to the next band is the least at one k-point, among the states within 0.1 eV of the edge.", "Coordinates of k are in the reciprocal axes of the conventional cell.", "The remaining notes are on the crystal's structure and ground state.", "r²SCAN+rVV10 puts Cu's and Ag's filled d levels too high, so such a compound's gap is typically 1 to 2 eV too narrow, and can close."], "caution": "The crystal's structure or ground state is in some doubt; see the notes after the results.", "structure": {"cell": {"a": 4.369, "b": 14.613, "c": 7.155}, "sites": [["Rb", "4c", 0, 0.3852, 0.25], ["Ag", "4c", 0, 0.1296, 0.25], ["Cl", "4a", 0, 0, 0], ["Cl", "4c", 0, 0.7176, 0.25]], "relaxed_in": "r²SCAN+rVV10", "starting_structure": "a calculated one, made by putting other elements into a structure from the Materials Project or the Crystallography Open Database and relaxing it with the learned potential PET-OMat"}, "values": {"electron_mass_mₑ": 0.42, "electron_masses_by_direction_mₑ": {"along a": 0.37, "along c": 0.45, "along b": 0.46}, "electron_density_of_states_mass_mₑ": 0.42, "effective_density_of_conduction_states_at_300_K_per_cm3": 6.7e+18, "conduction_bottom_at": "Γ", "distance_to_the_next_conduction_band_eV": 1.94, "hole_mass_mₑ": 1.7, "hole_masses_by_direction_mₑ": {"along c": 0.77, "along b": 3.4, "along a": 5.7}, "hole_density_of_states_mass_mₑ": 2.3, "effective_density_of_valence_states_at_300_K_per_cm3": 8.7e+19, "valence_top_at": "zone-boundary point k = (0, 1, 0)", "distance_to_the_next_valence_band_eV": 0.13}, "ground_state": {"method": "r²SCAN+rVV10", "program": "dft", "energy_above_hull_meV_per_atom": 22, "magnetic_order": "none"}, "notes_on_the_results": {"notes": ["The remaining notes are on the crystal's structure and ground state.", "Another structure of this formula, one built by analogy with a form of CsAgCl₂, in space group Cmcm too but with its atoms arranged differently, lies 15 meV per atom below the crystal."]}, "run_times": {"this_property": ["r²SCAN+rVV10 single point with band energies, 2 runs (8 atoms, 48 k-points): 14 s (bands at 31 k-points) and 18 s (bands at 56 k-points) on 4 vCPUs (Intel Xeon).", "r²SCAN+rVV10 single point with band energies, 4 runs (8 atoms, 48 k-points): from 4 s (bands at 221 k-points) to 6 s (bands at 320 k-points) on 16 vCPUs (AMD EPYC), summing to 21 s.", "BoltzTraP2, band interpolation and Boltzmann transport (8 atoms, 5 bands, 528 irreducible k-points): 15 s on 4 vCPUs (Intel Xeon).", "Together these used 8.7 vCPU-minutes."]}}